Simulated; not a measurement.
{"formula": "Cu2CdSiTeSe3", "space_group": "Cm", "property": "point defect", "of": {"defect": "In on Cd's site"}, "method": {"name": "HSE06 supercell at one k-point, with the atoms held where r²SCAN left them after a search in PBEsol, and corrected for its size", "program": "VASP 6.6.1, with our DFT code for the band gap and the permittivities, and pydefect 0.10.1 for the correction", "known_error": "Twenty donors' levels were 0.13 eV from measured ones on average, but the eight deeper than 0.1 eV were 0.3 off and the worst 1.2."}, "notes": ["Charges from +1 to −1 were calculated, in a supercell of 48 atoms whose images lie 10.7 Å apart. There, at one mean-value k-point, away from Γ, VASP relaxed eleven defect structures with PBEsol, and then, with r²SCAN, the best at each charge that the defect held. A relaxation stops, often at its first step in the second functional, once it is predicted to gain under 4 meV more in the first or 8 meV in the second, and that gain is counted. One that runs out of steps may have up to 50 meV left. The size correction (after Kumagai and Oba) uses a static permittivity of 11.2 to 12.0 by axis.", "Only the nearest neighbours are listed, so longer bonds may be left out.", "The remaining notes are on the crystal's structure and ground state.", "r²SCAN puts Cu's and Ag's filled d levels too high, so such a compound's gap is typically 0.6 to 1.1 eV too narrow, and can close."], "caution": "Some of these results are doubtful; see the notes after them.", "structure": {"cell": {"a": 8.287, "b": 8.237, "c": 6.878, "beta": 126.03}, "sites": [["Cu", "4b", 0, 0.2373, 0], ["Cd", "2a", 0.4943, 0, 0.4776], ["Si", "2a", 0.9767, 0, 0.4798], ["Te", "2a", 0.3524, 0, 0.7599], ["Se", "2a", 0.8913, 0, 0.7448], ["Se", "4b", 0.3576, 0.2779, 0.2237]], "relaxed_in": "r²SCAN", "starting_structure": "a calculated one from the Open Quantum Materials Database"}, "values": {"host_band_gap_eV": 1.37, "stable_charges": [1, 0, -1], "transition_levels": [{"charges": "+1/0", "above_valence_band_eV": 1.17, "below_conduction_band_eV": 0.2}, {"charges": "0/-1", "above_valence_band_eV": 1.32, "below_conduction_band_eV": 0.06}]}, "ground_state": {"method": "r²SCAN", "program": "our DFT code", "energy_above_hull_meV_per_atom": 21, "magnetic_order": "none"}, "notes_on_the_results": {"notes": ["VASP then ran HSE06 on three of the defect's structures and on the perfect cell, with the atoms held. Those are the states that were stable in r²SCAN or might become so, and the hybrid hasn't tested any other charge. The valence-band top is the perfect cell's highest level, moved by r²SCAN's step from its k-point to the true top, and the gap of 1.4 eV is HSE06's by our DFT code. These values leave out spin–orbit coupling, which narrows the ground state's gap by 0.06 eV.", "As the Fermi level rises through the gap, the defect's charge goes from +1 to 0, then −1. (+1/0) lies 1.17 eV above the valence-band top and 0.20 eV below the conduction-band bottom. (0/−1) lies 1.32 eV above the valence-band top and 0.06 eV below the conduction-band bottom.", "Counting from the valence-band top, the study from r²SCAN's energies, in the same gap, has (+1/0) at 1.16 eV; (0/−1) at 1.34 eV.", "At a charge of +1, it has 3 Se at 2.63 to 2.67 Å and 1 Te at 2.77 Å, where Cd had 3 Se at 2.66 to 2.69 Å and 1 Te at 2.80 Å. At a charge of 0, with one unpaired electron and 39% of the atoms' spin on one In, it has 3 Se at 2.76 Å and 1 Te at 2.91 Å, where Cd had 3 Se at 2.66 to 2.69 Å and 1 Te at 2.80 Å. At a charge of −1, it has 3 Se at 2.86 to 2.91 Å, 2 Cu at 3.23 to 3.33 Å and 2 Te at 3.24 to 3.57 Å, where Cd had 3 Se at 2.66 to 2.69 Å and 1 Te at 2.80 Å, and lies 0.8 Å off the site.", "The charge 0 is stable by only 0.08 eV, which is within this method's error, so it may not be stable at all. The level (0/−1) lies so near the conduction-band bottom that the charge −1 may not be stable."]}, "run_times": {"this_property": ["Our DFT code, r²SCAN single point (8 atoms, 60 k-points): 6 s on 4 vCPUs (AMD EPYC 9R45).", "Our DFT code, HSE06 single point with band energies (8 atoms, 75 k-points, bands at 3 k-points): 87 s on 16 vCPUs (Intel Xeon 6975P-C).", "Our DFT code, r²SCAN single point with band energies (8 atoms, 5×5×5 k-mesh, bands at 4 k-points): 13 s on 4 vCPUs (Intel Xeon 6975P-C).", "Our DFT code, r²SCAN DFPT Γ-point phonons, permittivity and Born charges with their ground state (8 atoms, 200 k-points, further k-points of its own for the field's response): 3.0 min on 16 vCPUs (AMD EPYC).", "pydefect, finite-size charge corrections, 12 runs: 2 to 3 s each on 4 vCPUs (AMD EPYC), summing to 27 s.", "Its runs, timed or not, include those on the perfect crystal, and the semilocal search for the defect's structures."]}}